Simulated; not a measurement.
{"formula": "TiNbPd2", "space_group": "Pmmm", "property": "Bader charges", "method": {"name": "r²SCAN, with Bader's analysis of the density", "program": "our DFT code", "known_error": "In our tests on over 100 crystals, our DFT code's and VASP's mean charges of an element differed by 0.01 e in the median, and by about 0.3 e at most, in perchlorates, where our DFT code's match a calculation with all the electrons."}, "notes": ["A Bader charge is not an oxidation state: in a salt it's usually smaller, and in an alloy it also counts how the atoms share the space.", "Our own script averages the atoms' charges, and gives any maximum of the density on a bond between two like atoms of a non-metal or metalloid to those atoms.", "Electrons between the atoms, as in an electride, count as an atom's unless the density has a maximum there.", "The remaining notes are on the crystal's structure and ground state.", "r²SCAN can give a metal moments that are too large, or that the real one lacks, and can choose the wrong order."], "values": {"mean_charges_e": {"Ti": 1.24, "Nb": 0.86, "Pd": -1.05}, "mean_basin_volumes_Å3": {"Ti": 10.7, "Nb": 14.8, "Pd": 18.7}}, "structure": {"cell": {"a": 2.805, "b": 4.009, "c": 5.602}, "sites": [["Ti", "1a", 0, 0, 0], ["Nb", "1c", 0, 0, 0.5], ["Pd", "2t", 0.5, 0.5, 0.2466]], "relaxed_in": "r²SCAN", "starting_structure": "a calculated one from the Alexandria database"}, "ground_state": {"method": "r²SCAN", "program": "our DFT code", "energy_above_hull_meV_per_atom": 80, "magnetic_order": "antiferromagnetic"}, "run_times": {"this_property": ["Our DFT code, r²SCAN single point with Bader charges (8 atoms, 648 k-points, spin-polarised): 13 s on 16 vCPUs (AMD EPYC)."]}}